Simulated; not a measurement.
{"step": "H in a bond of the channel → H on the interface's O, in a cell of charge +1", "site": "one of the stack's own O atoms", "place": "0.1 Å into the amorphous HfO₂ from interface 2, the lower (001) face of Si under HfO₂", "stack": "HfO₂ on Si(001)", "series": ["a proton that crosses the interface in a stack of HfO₂ on Si(001)"], "model": "The clean cell has 237 atoms and is 10.9 × 10.9 Å in the plane. It repeats 17 Å of Si and 14 Å of amorphous HfO₂, with no vacuum. The cell is a periodic stack of 17 Å of Si(001), at its own r²SCAN lattice in the plane, and 14 Å of amorphous HfO₂, of about 10.0 g/cm³. The channel's two faces have 24 Si–O and 4 Si–H bonds, and 2 Si–Si between their own atoms. The film has just enough oxygen to close every shell. The learned potentials NEP89 and PET-MAD melted the film and cooled it over about 160 ps, with restraints that kept the faces' chosen bonds, the layers and a small dipole, and kept it from crystallising. It was chosen from several such quenches for a clean gap and a weak field in the channel, in r²SCAN. r²SCAN made and undid 24 defects in it, to let it settle, and relaxed its atoms and its period. A real interface has many local structures, and this is only one model.", "method": "Plane-wave PAW DFT in our DFT code, with waves that fade out about a cutoff of 510 eV and end at 561, the one k-point (¼, ¼, ¼) and 0.01 eV of Gaussian smearing. A model of springs sketched routes for this step, with its possible partners and the sides from which they meet. A learned potential followed those, and proposed 3 routes. The meta-GGA r²SCAN took a single point at each one's top, and relaxed the ends of each, with all atoms free in a fixed lattice. It ran a climbing-image nudged elastic band of five inner images on 2 of them, and the one with about the lowest top is given, with a preference for the named bonds and for low ends. The screened hybrid HSE06 then relaxed that route's ends and band again. The values in the double range-separated hybrid HISS are single points on HSE06's structures. A charge's periodic images are removed by this study's own solution of Komsa and Pasquarello's model for layered dielectrics. A band edge is the bulk's in the same functional, lined up by the potential in its layer. Every functional's start, top and end were solved with a search for lower electronic states. This is one step at one site of one model, and another mechanism can be lower. The energies have no vibrations, tunnelling or temperature.", "known_errors": "Against 10 measured activation energies of H₂'s reaction with dangling bonds and of the H's loss, with zero-point terms, HSE06 was 0.35 eV off on average (16% of their size). That missed our marks, but beat predicting no change between like cases. The others' mean misses were: HISS 0.36 eV (17%), r²SCAN 0.39 eV (18%). At the Si and Ge of a channel, its barriers counted from H₂ in the gas were on average 0.33 eV too low (21%), and its energies to free an H atom 0.48 eV too high (18%). Some of the measured barriers count from H₂ dissolved in the oxide, which could move that first error by 0.1 eV (6%) either way. Those are all in Si, SiGe, SiC or SiO₂, and no other material's, passivant's or step's energy was checked. In 162 cases drawn at random, a wider search from another seed found a top over 0.1 eV lower in r²SCAN for 11, by up to 1.05 eV (65% of its barrier). In 124 cases, VASP's r²SCAN barrier on the same structures differed by 0.01 eV on average (0.9%).", "notes": ["In HSE06 and r²SCAN the program warned that an end may lie above its minimum, which would make the barrier from it too low.", "In HSE06 the path passes a well of at least 0.70 eV, so it is more than one step, and only one of its tops was climbed.", "In HSE06 the path dips at least 0.70 eV under its end on that side of the top, so the barrier from that dip is higher.", "In r²SCAN the path passes a well of at least 0.63 eV, so it is more than one step, and only one of its tops was climbed.", "In r²SCAN the path dips at least 0.53 eV under its end on that side of the top, so the barrier from that dip is higher."], "conventions": "The reaction energy is the end's less the start's. Each is this route's own local minimum, with the reactants or the products side by side, and their lowest form can lie well under it. Atoms keep their numbers in the clean stack, but for added ones and the site's own H, which follow those, and z runs across the layers. Each near atom is given in one periodic image, so a bond may cross the cell's edge. An IAO charge is an atom's charge in our DFT code's intrinsic atomic orbitals. This thin cell's gap is wider than the bulk's, so it can hold a carrier on atoms that it would leave in a thick layer.", "bonds_in_HSE06": {"broken": ["Si8–H238", "Si16–H238"], "formed": ["Si8–Si16", "O116–H238"]}, "barrier_eV": {"HSE06": 1.44, "HISS": 1.61, "r²SCAN": 1.5}, "reverse_barrier_eV": {"HSE06": 1.03, "HISS": 1.14, "r²SCAN": 0.97}, "reaction_energy_eV": {"HSE06": 0.41, "HISS": 0.47, "r²SCAN": 0.52}, "agreement_of_the_functionals": {"spread_of_the_barrier": "0.17 eV, or 12% of HSE06's barrier", "all_give_the_reaction_energy_one_sign": true}, "paths": {"HSE06": {"distance_along_it_angstrom": [0.0, 1.43, 2.95, 4.28, 6.02, 7.4, 8.33], "uncorrected_energy_eV": [0.0, 0.83, 0.41, 1.45, 0.52, -0.26, 0.44], "lengths_angstrom": {"Si8–Si16": [3.1, 2.93, 2.4, 2.4, 2.39, 2.39, 2.38], "Si8–H238": [1.67, 1.74, 2.88, 2.17, 2.28, 2.78, 2.33], "Si16–H238": [1.6, 1.54, 1.6, 1.86, 2.88, 3.71, 3.34], "O116–H238": [2.55, 2.19, 2.85, 1.39, 0.97, 1.84, 1.0]}}, "r²SCAN": {"distance_along_it_angstrom": [0.0, 1.54, 2.98, 4.41, 6.07, 7.43, 8.21], "uncorrected_energy_eV": [0.0, 1.04, 0.41, 1.51, 0.65, 0.03, 0.57], "lengths_angstrom": {"Si8–Si16": [3.13, 2.79, 2.41, 2.41, 2.39, 2.38, 2.38], "Si8–H238": [1.66, 1.86, 2.94, 2.16, 2.29, 2.65, 2.35], "Si16–H238": [1.61, 1.52, 1.6, 1.86, 2.86, 3.72, 3.35], "O116–H238": [2.56, 2.22, 2.96, 1.38, 0.98, 1.56, 1.0]}}}, "hydrogen's_vibrations_in_r²SCAN": {"moving_atoms_with_all_others_held": ["H238"], "harmonic_modes_per_cm": {"start": [594, 869, 1769], "top": ["1191i", 793, 914], "end": [743, 1294, 2913]}, "zero_point_energy_to_add_eV": {"barrier": {"H": -0.095, "D": -0.067}, "reverse_barrier": {"H": -0.201, "D": -0.142}, "reaction_energy": {"H": 0.107, "D": 0.075}}}, "rates": {"about": "Estimates as (kT/h) exp(−barrier/kT), with any zero-point term above, and with no entropy or tunnelling. They are for atoms that already lie as at that end, so the supply of a reactant isn't in them. A barrier under 0.15 eV has none, nor has a path with no top between its ends, or an end that is held or that lies over a dip. The isotope ratio is from the harmonic partition functions of the modes above. An error of 0.1 eV is a factor of 18 at 125 °C, and of 6 at 400 °C.", "forward at 125 °C": {"log10_per_second": {"HSE06": -4.1, "HISS": -6.3, "r²SCAN": -4.9}, "spread_in_decades": 2.2, "rate_over_that_with_D_for_every_moving_H": 2.4}, "forward at 400 °C": {"log10_per_second": {"HSE06": 3.1, "HISS": 1.8, "r²SCAN": 2.6}, "spread_in_decades": 1.3, "rate_over_that_with_D_for_every_moving_H": 1.8}}, "electrons_in_HSE06": {"gap of Si, eV": 1.13, "start": {"iao_charges": {"H238": -0.15, "Si8": 1.25, "Si16": 0.1, "O116": -0.9}}, "top": {"iao_charges": {"H238": 0.21, "Si8": 1.05, "Si16": -0.13, "O116": -0.84}}, "end": {"iao_charges": {"H238": 0.4, "Si8": 0.98, "Si16": -0.17, "O116": -0.74}}}, "ends_in_HSE06": {"start": [{"atom": "H238", "bonds_angstrom": {"Si16": 1.603, "Si8": 1.666}, "bond_angles_degrees": [142.7]}, {"atom": "Si8", "bonds_angstrom": {"O126": 1.584, "O116": 1.623, "H238": 1.666, "Si15": 2.337}, "bond_angles_degrees": [101.7, 101.7, 103.4, 105.4, 117.7, 124.1]}, {"atom": "Si16", "bonds_angstrom": {"H238": 1.603, "Si19": 2.345, "Si22": 2.371, "Si1": 2.376}, "bond_angles_degrees": [96.0, 102.2, 107.3, 110.0, 112.4, 126.0]}, {"atom": "O116", "bonds_angstrom": {"Si8": 1.623, "Si5": 1.666}, "bond_angles_degrees": [157.1]}], "end": [{"atom": "H238", "bonds_angstrom": {"O116": 0.996}}, {"atom": "Si8", "bonds_angstrom": {"O126": 1.607, "O116": 1.843, "Si15": 2.38, "Si16": 2.381}, "bond_angles_degrees": [91.4, 94.8, 107.3, 114.3, 116.3, 128.4]}, {"atom": "Si16", "bonds_angstrom": {"Si19": 2.365, "Si1": 2.378, "Si8": 2.381, "Si22": 2.401}, "bond_angles_degrees": [101.2, 102.8, 104.6, 111.9, 117.1, 119.8]}, {"atom": "O116", "bonds_angstrom": {"H238": 0.996, "Si5": 1.775, "Si8": 1.843}, "bond_angles_degrees": [106.3, 106.6, 146.9]}]}, "near_atoms_in_HSE06_angstrom": {"start": {"H238": [1.03, -1.61, -0.64], "O116": [-1.22, -0.61, -1.31], "Si22": [0.22, 0.63, 1.69], "Si16": [1.76, -0.63, 0.4], "Si8": [-0.47, -2.04, -1.21], "Si5": [-2.33, 0.58, -0.93], "Si13": [-1.19, 2.04, 0.47], "O126": [-0.24, -2.44, -2.73], "Si1": [3.32, 0.26, -1.16], "Si15": [-1.2, -3.53, 0.43], "O123": [-2.72, 1.39, -2.29], "Si23": [-2.55, -2.11, 1.74], "O119": [2.73, 0.42, -2.64], "Si12": [-3.85, -0.7, 0.38], "Si19": [2.92, -2.13, 1.77], "H124": [-0.08, 3.42, -2.19], "O152": [-0.57, 0.69, -4.09], "Hf153": [-1.17, -1.25, -4.16], "Si9": [4.31, 1.97, 0.17], "O117": [4.51, -0.84, -1.4], "Hf169": [-1.9, 2.28, -3.94], "O181": [-3.06, -1.06, -3.79], "O230": [1.36, -0.9, -4.99], "Si11": [4.25, -3.48, 0.41], "O121": [2.29, -4.64, -2.26], "Si7": [-2.0, -5.35, -0.82], "O125": [-2.11, -4.93, -2.37]}, "top, those over 0.1 Å from the start": {"H238": [0.0, 0.0, 0.0], "O116": [-0.97, -0.39, -0.91], "Si16": [1.64, -0.86, 0.17], "Si8": [-0.16, -1.9, -1.04], "Si5": [-2.32, 0.65, -0.83], "Si13": [-1.26, 2.15, 0.57], "O126": [-0.21, -2.19, -2.6], "O123": [-2.61, 1.38, -2.25]}, "end, those over 0.1 Å from the start": {"H238": [-0.62, 0.16, -2.11], "O116": [-1.07, -0.32, -1.37], "Si16": [1.58, -0.75, 0.23], "Si8": [-0.1, -1.85, -1.06], "Si5": [-2.42, 0.72, -0.85], "Si13": [-1.21, 2.11, 0.54], "O126": [-0.08, -2.21, -2.62], "Si15": [-1.17, -3.42, 0.38], "Si19": [2.85, -2.09, 1.71], "O152": [-0.56, 0.64, -3.91]}}, "other_routes_in_r²SCAN": ["Its top lies 0.04 eV over the given one's."], "run_times": ["r²SCAN relaxation in our DFT code (237 atoms): 120 s on 16 vCPUs (AMD EPYC).", "r²SCAN single point with a search for lower states in our DFT code, 4 runs (237 to 238 atoms): 243 to 346 s each on 16 vCPUs (AMD EPYC, Intel Xeon).", "sketches of the reaction's routes from a model of springs: 4 s on 2 vCPUs (AMD EPYC).", "searches for saddles and their ends with a learned potential, and not DFT (238 atoms): 27 s on one shared H100.", "r²SCAN single point in our DFT code, 3 runs (238 atoms): 51 to 124 s each on 16 vCPUs (AMD EPYC, Intel Xeon).", "r²SCAN relaxation of a reaction's end in our DFT code, 8 runs (238 atoms): 92 to 443 s each on 16 vCPUs (AMD EPYC, Intel Xeon).", "r²SCAN elastic band in our DFT code, 2 runs (238 atoms): 2,311 to 4,890 s each on 16 vCPUs (Intel Xeon).", "HSE06 relaxation in our DFT code (237 atoms): 712 s on 16 vCPUs (AMD EPYC).", "HSE06 single point with a search for lower states in our DFT code (237 atoms): 1,194 s on 32 vCPUs (AMD EPYC).", "HSE06 relaxation of a reaction's end in our DFT code, 2 runs (238 atoms): 19 s each on one H100.", "HSE06 elastic band in our DFT code (238 atoms): 147 s on one H100.", "HSE06 single point with a search for lower states in our DFT code, 3 runs (238 atoms): 60 to 63 s each on one H100.", "HISS single point with a search for lower states in our DFT code, 3 runs (238 atoms): 78 to 79 s each on one H100.", "HISS single point with a search for lower states in our DFT code (237 atoms): 1,365 s on 32 vCPUs (AMD EPYC).", "r²SCAN displacements of hydrogen in our DFT code, 3 runs (238 atoms): 386 to 728 s each on 16 vCPUs (Intel Xeon)."]}